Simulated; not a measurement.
{"formula": "Cd2(SO4)(OH)2", "space_group": "C2/c", "property": "large polarons", "method": {"name": "r²SCAN, by Fröhlich's model and Feynman's solution of it, from the band masses, the Born charges and the vibrations at Γ", "program": "dft", "known_error": "In our tests on six simple semiconductors and halides, the electrons' coupling lay within 20% of the value that follows from measurements in five (listed by Devreese, arXiv:cond-mat/0004497) and was half of it in CuCl (whose measured phonon we took from memory), and holes, edges of d or f bands and compounds of Pb, Bi or Po weren't tested."}, "notes": ["Masses are in electron masses, at the polar phonons' energy from each band edge, and α is the Fröhlich coupling. The model leaves out short-range forces, which can trap a carrier whatever its α.", "Here k is in the reciprocal vectors of the cell that is given.", "The remaining notes are on the crystal's structure and ground state.", "The gap in r²SCAN is typically 20 to 30% too narrow, by our tests."], "caution": "Some of these results are doubtful; see the notes after them.", "structure": {"cell": {"a": 11.602, "b": 7.753, "c": 6.485, "beta": 116.74}, "sites": [["Cd", "8f", 0.2487, 0.0974, 0.1866], ["H", "8f", 0.0904, 0.1398, 0.6931], ["S", "4e", 0, 0.3132, 0.25], ["O", "8f", 0.0417, 0.2056, 0.108], ["O", "8f", 0.1093, 0.4248, 0.4058], ["O", "8f", 0.1816, 0.1335, 0.7995]], "relaxed_in": "r²SCAN", "starting_structure": "a calculated one from the Materials Project"}, "values": {"electron_frohlich_coupling": 2.66, "electron_polaron_binding_meV": 122, "electron_polaron_mass_m_e": 0.73, "hole_frohlich_coupling": 5.6, "hole_polaron_binding_meV": null, "hole_polaron_mass_m_e": null, "mean_longitudinal_polar_phonon_meV": 44}, "ground_state": {"method": "r²SCAN", "program": "dft", "energy_above_hull_meV_per_atom": 0, "magnetic_order": "none"}, "notes_on_the_results": {"notes": ["ε∞ is 2.89 and ε₀ is 7.66, and 1/ε∞ − 1/ε₀, as a mean over directions, is 0.215. The longitudinal polar modes that screen most lie between 15 and 143 meV. One mean stands for them only roughly.", "Electrons, at Γ: the conductivity mass is 0.42, and α uses ⟨√m⟩² = 0.42. Summed over the polar modes, α is 2.66, and with a mean phonon of 44 meV the length √(ħ/2mω) is 14.2 Å. The polaron is bound by 122 meV, and its mass is 0.73.", "Holes, at a point near k = (0.89, 0, −0.51): the conductivity mass is 1.8, and α uses ⟨√m⟩² = 1.9. Summed over the polar modes, α is 5.60, and with a mean phonon of 45 meV the length √(ħ/2mω) is 6.7 Å. The polaron is bound by 276 meV, and its mass is 13. The polaron's binding and mass count as no value, since so strongly coupled a carrier may well trap itself and hop, which a large polaron's model doesn't describe."]}, "run_times": {"this_property": ["r²SCAN DFPT Γ-point phonons, permittivity and Born charges with their ground state (22 atoms, 36 k-points, further k-points of its own for the field's response): 46 s on 16 vCPUs (AMD EPYC).", "r²SCAN single point with band energies, 2 runs (22 atoms, 36 k-points): 11 s (bands at 105 k-points) and 16 s (bands at 197 k-points) on 16 vCPUs (Intel Xeon).", "r²SCAN single point with band energies (22 atoms, 36 k-points, bands at 1 k-point): 14 s on 4 vCPUs (Intel Xeon).", "Together these used 20 vCPU-minutes."]}}